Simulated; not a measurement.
{"step": "cyclo[CH(SiI2)CHCHCHCH]* → cyclo[CH(SiI)CHCHCHCH]* + I*", "face": "δ-Ni₂Si(100)", "about": "Part of a network of reactions for the thermal atomic layer deposition of Ni2Si on itself. The slab was cut from the crystal at rev-vdW-DF2's lattice (a = 5.016, b = 3.715, c = 7.040 Å), and is 6.9 Å thick, with its lowest 44% of atoms held and Ni outermost. In rev-vdW-DF2 it had the lowest surface energy, by only 1 to 3%, of 57 endings of 9 low-index faces that aren't polar, each in its smallest cell, at chemical potentials midway between those of the film's equilibria with its two neighbouring solids. In rev-vdW-DF2's tests of this slab with Cl, CO and an adatom, a finer k-mesh than the energies' moved an energy of adsorption by up to 0.007 eV (0.5%), a wider cell (where the site was the same) by 0.009 eV (0.7%), and more held layers by 0.07 eV (5.0%), where the percentages are of those energies' mean size. The film is taken to be this form of the crystal, though it may grow in another, or be amorphous.", "method": "Plane-wave PAW DFT in our DFT code. rev-vdW-DF2 made the structures and vibrations, from starts that learned potentials proposed, and r²SCAN+rVV10, optB88-vdW and RPBE are single points on those structures. optB88-vdW is close kin to rev-vdW-DF2, so their agreement shows little, and RPBE has no dispersion, so it binds large fragments too weakly. A star marks what is adsorbed. Each fragment is alone in its cell on a clean face, where a film that grows is crowded and rough. Energies are electronic, with no zero-point energy unless they say so. The slab is Ni48Si24, with its lowest 32 atoms held, in a cell of 1.05 nm² by 22.5 Å, with a dipole correction. Its k-mesh is 2×2 shifted for structures and 3×3 for energies, which are extrapolated from a Gaussian smearing of 0.2 eV. Each energy had a search for lower electronic states. rev-vdW-DF2's also tested for a magnet, and the other methods have spin only where it found one. Wavenumbers are with the slab held still, so by the reduced mass the stretch of a bond to one of its atoms is too low, by up to about half where that atom is much the lighter. Reactants and products are each at their lowest found, and apart, from runs that aren't among those timed here. Atoms count as bonded within 1.22 times the sum of their covalent radii plus 0.1 Å, and hollows of different stacking aren't told apart.", "search": "The learned potential PET-MAD began 18 scans and 40 guesses with the bonds half made, and refined the lowest, which it also tried at 24 other places. Another learned potential climbed from 32 copies of the lowest tops. DFT tried 3 of the lowest paths, and a lower one may exist. Moves between sites and conformers are taken to be faster than the step. One calculator jumped between all these structures, which is the likely cause of any warning on its trajectory's energy.", "known_errors": ["Against 15 barriers of small molecules on Ru, Rh, Ir and NiAl, derived from measurements (three are those of functionals that match molecular beams, one of them RPBE), the mean absolute error was 0.41 eV (46% of the mean size) in rev-vdW-DF2, 0.50 (55%) in r²SCAN+rVV10, 0.35 (39%) in optB88-vdW and 0.16 (18%) in RPBE. On average rev-vdW-DF2 put the 7 from the gas 0.56 eV (77%) too low, the 5 splittings on the surface 0.29 eV (31%) too low and the 3 recombinations 0.28 eV (22%) too high. In rev-vdW-DF2, 29 differences between them of over 0.2 eV (0.87 on average) were 58% off, and 86% had the right sign. So rev-vdW-DF2 missed our pass mark (0.2 eV and 25%, with differences under 50% off and 85% right in sign). RPBE met it. Trends between faces are barely tested. No measured case had a halogen, a precursor or a large ligand, or was on Mo or a silicide.", "A random 162 steps were searched again on PET-MAD alone, about three times as hard and from another seed. In rev-vdW-DF2 its top was over 0.1 eV lower (about 14% of a typical barrier) in 24, and that much higher in 11. Only 10 of the lower ones were converged saddles that lead to the products, and those were at most 0.5 eV lower.", "As a test of the program alone, VASP made r²SCAN+rVV10 single points on the same structures for 1099 steps of smaller fragments without spin. Its barriers differed from our DFT code's by a mean 0.004 eV (0.6% of their mean size), and by at most 0.03."], "outcome": "The top is a saddle that was converged on DFT's forces, with a negative curvature along its mode. DFT relaxations from its two sides gave the structures before and after it. Those could stop at 0.05 eV/Å, so either may be a shelf and no true minimum.", "top_above_the_reactants_eV": {"rev-vdW-DF2": 0.06, "r²SCAN+rVV10": 0.06, "optB88-vdW": 0.06, "RPBE": 0.07, "range": "0.01 eV, of values near zero (0.00 eV without RPBE)"}, "reaction_energy_eV": {"rev-vdW-DF2": -0.32, "r²SCAN+rVV10": -0.33, "optB88-vdW": -0.27, "RPBE": -0.33, "range": "0.06 eV, 19% of their mean size (0.06 eV without RPBE)", "signs": "agree"}, "rates": {"about": "By transition-state theory, at kT/h over the highest in free energy of the top and the two sides, with no tunnelling, diffusion or count of equivalent paths. Where two fragments meet, a constant is per site, and is to be multiplied by both coverages. The adsorbate's atoms vibrate harmonically on a rigid slab, with imaginary modes and those under 50 cm⁻¹ raised to that, which understates the entropy of what is loosely bound.", "°C": [200, 300, 400], "forward": {"rev-vdW-DF2_zero_point_change_to_the_top_eV": -0.01, "rev-vdW-DF2_prefactor_over_the_top_at_300_°C_per_s": "1.5e+12", "log10_rate_constant_per_s": {"rev-vdW-DF2": [11.6, 11.7, 11.8], "r²SCAN+rVV10": [11.6, 11.7, 11.8], "optB88-vdW": [11.6, 11.7, 11.8], "RPBE": [11.5, 11.6, 11.7], "range": [0.1, 0.1, 0.1], "range_without_RPBE": [0.0, 0.0, 0.0]}}, "backward": {"rev-vdW-DF2_zero_point_change_to_the_top_eV": 0.0, "rev-vdW-DF2_prefactor_over_the_top_at_300_°C_per_s": "1.8e+12", "log10_rate_constant_per_s": {"rev-vdW-DF2": [8.2, 8.9, 9.4], "r²SCAN+rVV10": [8.1, 8.8, 9.3], "optB88-vdW": [8.7, 9.3, 9.8], "RPBE": [7.9, 8.7, 9.2], "range": [0.8, 0.6, 0.6], "range_without_RPBE": [0.6, 0.5, 0.5]}}}, "in_rev-vdW-DF2": {"apart": {"cyclo[CH(SiI2)CHCHCHCH]*": "I to 1 Ni (×2); Si to 3 Ni and 2 Si; C to 1 Ni (×4)", "I*": "I to 2 Ni", "cyclo[CH(SiI)CHCHCHCH]*": "I to 1 Ni; Si to 3 Ni and 2 Si; C to 1 Ni (×4)"}, "along_the_path": {"before": {"eV_against_the_top_on_the_structures_mesh": -0.04, "parting_Si2–I3_Å": 2.82, "bonded": "I to 1 Ni (×2); Si to 3 Ni and 2 Si; C to 1 Ni (×4)"}, "top": {"eV_against_the_top_on_the_structures_mesh": 0.0, "parting_Si2–I3_Å": 3.39, "bonded": "I to 1 Ni (×2); Si to 3 Ni and 2 Si; C to 1 Ni (×4)"}, "after": {"eV_against_the_top_on_the_structures_mesh": -0.27, "parting_Si2–I3_Å": 3.77, "bonded": "I to 1 Ni; Si to 3 Ni and 2 Si; I to 2 Ni; C to 1 Ni (×4)"}}, "at_the_top": {"bonds_to_the_slab_Å": {"I1–Ni(s)": [2.56], "Si2–Ni(s)": [2.25, 2.3, 2.35], "Si2–Si(s)": [2.76, 2.8], "I3–Ni(s)": [2.5], "C6–Ni(s)": [2.08], "C8–Ni(s)": [2.12], "C10–Ni(s)": [2.12], "C12–Ni(s)": [2.07]}, "own_bonds_Å": {"I1–Si2": 2.71, "Si2–C4": 1.94, "C4–C6": 1.52, "C6–C8": 1.43, "C8–C10": 1.5, "C4–C12": 1.52, "C10–C12": 1.43}, "bader_charge_e": -0.3, "bader_charges_e": {"I1": -0.31, "Si2": 1.16, "I3": -0.33, "C4": -0.58, "C6": -0.12, "C8": -0.14, "C10": -0.14, "C12": -0.12}, "work_function_eV": {"clean": 4.95, "with_it": 4.65}, "d_band_centre_of_the_bonded_atoms_when_clean_eV": -1.57, "largest_move_of_a_slab_atom_Å": 0.5, "wavenumbers_cm-1": "21i 20 40 56 110 122 135 160 225 234 248 317 335 363 413 550 646 717 748 767 772 851 900 912 941 950 1028 1035 1039 1157 1206 1259 1306 1331 2890 2951 2963 3062 3065", "structure_Å": "I1 0.00 0.00 2.62; Si2 -2.16 0.12 0.98; I3 -2.72 3.14 2.41; C4 -3.35 -1.11 1.90; H5 -3.15 -0.90 2.97; C6 -3.10 -2.59 1.68; H7 -2.22 -3.07 2.13; C8 -4.35 -3.27 1.56; H9 -4.53 -4.25 2.01; C10 -5.44 -2.24 1.56; H11 -6.41 -2.47 2.02; C12 -4.84 -0.94 1.67; H13 -5.36 -0.09 2.13; Ni(s) -0.09 -0.29 0.08; Ni(s) -2.10 0.22 -1.37; Si(s) -1.54 -1.98 -0.70; Si(s) -4.32 0.65 -0.72; Ni(s) -2.69 2.13 0.12; Ni(s) -3.19 -3.47 -0.21; Ni(s) -5.71 -1.08 -0.20"}}, "run_times": ["a search for a fragment's poses with the learned potential PET-MAD (85 atoms): 629 s on 16 vCPUs (AMD EPYC).", "a search for a step's saddles with the learned potential PET-MAD (85 atoms): 549 s on 16 vCPUs (Intel Xeon).", "rev-vdW-DF2 search for a saddle and its ends in our DFT code, with the learned potential PET-MAD choosing the steps, 2 runs (85 atoms): 338 to 534 s each on 16 vCPUs (AMD EPYC, Intel Xeon).", "rev-vdW-DF2 relaxation of a slab in our DFT code (72 atoms): 23 s on 16 vCPUs (AMD EPYC).", "rev-vdW-DF2 single point on a slab in our DFT code, with a search for lower electronic states, 3 runs (72 to 85 atoms): 21 to 246 s each on 16 vCPUs (AMD EPYC).", "r²SCAN+rVV10 single point on a slab in our DFT code, with a search for lower electronic states, 2 runs (72 to 85 atoms): 89 to 385 s each on 16 vCPUs (AMD EPYC, Intel Xeon).", "optB88-vdW single point on a slab in our DFT code, with a search for lower electronic states, 2 runs (72 to 85 atoms): 32 to 53 s each on 16 vCPUs (AMD EPYC).", "RPBE single point on a slab in our DFT code, with a search for lower electronic states, 2 runs (72 to 85 atoms): 26 to 57 s each on 16 vCPUs (AMD EPYC, Intel Xeon).", "searches for saddles and their ends with a learned potential, and not DFT (85 atoms): 19 s on one shared H100.", "rev-vdW-DF2 force constants of an adsorbate by finite differences in our DFT code, 3 runs (85 atoms): 275 to 831 s each on 16 vCPUs (AMD EPYC, Intel Xeon)."]}